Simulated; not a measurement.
{"material": "amorphous SiO₂/largely crystalline HfO₂ with an oxide layer of 75% Al and 25% Zr", "family": "dipole layers between amorphous silica and largely crystalline hafnia", "design": {"dopant": "Al", "codopant": "Zr", "share": 25}, "added_cations_1e14_per_cm2": {"Al": 5.44, "Zr": 1.81}, "method": "Learned potentials made this structure. NEP89 quenched the two films, and PET-MAD relaxed them, and then, with every mass set to 25 u, melted the middle of the stack at 5000 K, held it at 3200 K for 4.5 ps, cooled it to 1400 K in 9 ps and then to 100 K, and relaxed it. r²SCAN at 500 eV (PAW, Γ point, dipole correction) then relaxed it for up to 12 steps, towards 0.12 eV/Å. Atoms tagged 0 stayed where the potentials put them, and those tagged 2 moved as one body. The undoped stacks' and crystalline oxides' values were calculated beforehand in the DFT code, with the same PAW files. A threshold shift is the vacuum step of a blank, which is the same stack with a layer of HfO₂, less this stack's.", "check_against_measurements": "This method missed its check: for six elements, differences between mean shifts were 0.32 V off, where 0.25 was allowed and predicting no change gives 0.44. That supports a large change's direction, and not its size. The other quantities are unchecked. Measured with Al alone, in other stacks: +40 mV for each 10¹⁴/cm² (Suarez-Segovia et al., IEEE Electron Device Letters), and +0.12 V for 0.56 nm of its oxide (Zheng et al., IEEE Transactions on Electron Devices, 2022). No measured shift was compared for Zr.", "limits": "There is no silicon channel, gate metal or fixed charge, and the layer was put at the interface by hand. The potentials have no explicit long-range electrostatics. PET-MAD's energies favour large dipoles more than r²SCAN's do, so it probably exaggerates differences between layers. The slab's free faces can set its gap. The melt's height is fixed by an assumed volume for each oxide, which the added thickness mostly repeats.", "note": "This is one small glass. Its step scatters from glass to glass by 0.6 to 1.2 V, depending on the layer, so only the mean of many is a prediction. A state's shares are as the DFT code divides it among the atoms, and another division would give other shares.", "zero_of_the_shifts": "The blank only adds HfO₂ to HfO₂, which should shift nothing, yet its vacuum step lies 0.26 ± 0.05 V from that of the stack with no layer, for an unknown cause. So the zero of these shifts is unsure by about that much, and those from the blank were mostly more negative than the measured ones.", "threshold_shift_of_all_cells_V": {"mean": 0.137, "standard_error": 0.077, "cells": 126, "mean_from_the_stack_with_no_layer": 0.397}, "r2SCAN": {"vacuum_step_hafnia_less_silica_eV": -1.943, "slab_gap_eV": 3.92, "highest_filled_state_shares": {"Si": 0.02, "O": 0.95, "Hf": 0.01, "Al": 0.01, "Zr": 0.0}, "lowest_empty_state_shares": {"Si": 0.01, "O": 0.39, "Hf": 0.37, "Al": 0.0, "Zr": 0.23}, "threshold_shift_V": 1.322, "largest_force_left_eV_per_angstrom": 0.083, "dopants": {"Al": {"effective_coordination_number": 4.08, "oxygen_bond_angstrom": 1.79, "share_of_its_oxygens_on_Si": 0.61, "share_of_its_oxygens_on_Hf": 0.43}, "Zr": {"effective_coordination_number": 5.12, "oxygen_bond_angstrom": 2.08, "share_of_its_oxygens_on_Si": 0.45, "share_of_its_oxygens_on_Hf": 0.45}}, "Si_O_Si_bridges": 40, "oxygens_on_one_Si": 16, "O_O_bonds": 0}, "structure_from_the_learned_potentials": {"cell_angstrom": [10.5, 10.5, 29.0], "elements": "Si O O Si Si O O O O Si O O O Si O Si O Si O O O O Si O Si Si Si Si O O Si O O O Si Si Si Si O O O O Si O O O Si O O O O O O O O Si O O O O O O O O O Si O Si O Si O Si O O O Hf O O Hf O Hf Hf Hf O O Hf Hf O Hf O O O Hf O Hf O O O O O Hf Hf O O Hf O Hf O O O O O O Hf Hf O O Hf O O O O O Hf O Hf O O O Hf O Hf O O O Hf Hf O O Hf O O O O Al O O O Al O O Al O O O O O Al O Al O Zr Al O Zr", "tags": "011110101110101011011100011100110011010010000101001111111101111000100001212211212121211222211211112122212211112111122122121122222212211212112121111111111111111111111", "positions_angstrom": [[6.169, 8.598, 8.676], [0.706, 10.377, 11.458], [9.324, 3.01, 10.067], [9.718, 9.976, 11.042], [7.153, 2.979, 14.034], [3.147, 6.063, 6.917], [2.678, 4.842, 11.039], [7.966, 6.501, 6.173], [5.544, 8.053, 10.088], [7.249, 9.828, 13.075], [7.387, 4.486, 14.429], [3.481, 0.656, 8.336], [0.524, 6.232, 11.404], [1.668, 5.991, 7.607], [7.58, 9.79, 14.626], [1.436, 3.488, 6.308], [5.722, 2.4, 14.554], [1.665, 0.614, 12.514], [7.749, 8.847, 8.867], [9.897, 6.261, 13.952], [5.298, 1.064, 10.3], [2.722, 7.524, 11.602], [9.06, 3.06, 6.653], [9.16, 4.525, 7.298], [2.323, 1.757, 8.524], [8.926, 3.11, 11.652], [1.444, 4.106, 14.895], [2.007, 6.306, 10.736], [2.502, 4.258, 5.294], [5.231, 5.897, 5.517], [8.708, 7.766, 9.606], [7.312, 2.85, 12.281], [0.892, 1.212, 9.046], [1.892, 6.64, 9.087], [6.358, 7.327, 11.285], [0.006, 5.44, 12.708], [6.396, 6.218, 6.661], [2.66, 8.45, 12.972], [6.425, 4.864, 7.598], [9.197, 1.808, 7.687], [6.511, 8.348, 12.672], [5.918, 7.503, 7.516], [6.14, 3.351, 7.021], [2.119, 2.193, 6.972], [5.834, 2.175, 8.09], [2.902, 2.811, 9.602], [3.899, 4.96, 5.944], [2.926, 10.062, 12.675], [10.445, 3.09, 5.713], [4.702, 3.563, 6.272], [1.136, 5.456, 15.828], [1.312, 8.417, 13.828], [9.253, 4.588, 12.148], [9.789, 2.07, 12.476], [5.567, 6.216, 12.116], [3.053, 3.234, 11.181], [4.494, 3.082, 11.856], [9.117, 0.527, 9.978], [7.493, 2.953, 6.138], [3.898, 7.88, 13.985], [7.828, 6.973, 10.738], [9.911, 8.548, 10.303], [0.789, 0.613, 13.949], [9.209, 6.753, 8.504], [0.376, 6.528, 6.686], [5.028, 0.92, 8.755], [8.645, 9.807, 12.238], [9.854, 1.72, 9.169], [5.696, 10.062, 8.255], [9.309, 6.097, 7.056], [1.32, 4.409, 7.667], [10.184, 6.3, 15.55], [7.407, 10.25, 21.888], [5.63, 6.392, 19.872], [2.153, 2.514, 23.653], [5.657, 3.886, 22.178], [7.451, 3.769, 18.28], [0.397, 9.254, 18.263], [3.909, 6.47, 23.281], [3.931, 6.326, 17.782], [2.157, 3.884, 22.18], [5.748, 10.18, 18.094], [9.156, 9.136, 22.181], [3.818, 3.703, 18.076], [5.66, 5.324, 23.704], [7.449, 2.24, 19.52], [0.407, 7.684, 19.606], [7.405, 7.724, 21.696], [0.409, 6.471, 23.281], [0.404, 7.723, 21.696], [9.157, 7.766, 23.654], [5.726, 1.138, 19.646], [4.209, 7.902, 16.228], [5.658, 0.074, 23.703], [2.059, 5.035, 18.357], [2.185, 8.856, 20.037], [9.192, 3.572, 20.074], [7.119, 6.25, 17.793], [2.154, 7.764, 23.656], [2.36, 8.617, 16.362], [2.156, 9.135, 22.182], [7.408, 6.471, 23.28], [3.902, 7.723, 21.697], [9.207, 1.112, 19.167], [0.407, 1.222, 23.278], [0.407, 10.249, 21.89], [2.282, 10.126, 18.034], [5.698, 8.917, 20.017], [4.083, 1.147, 17.657], [5.884, 6.728, 15.244], [0.403, 2.473, 21.694], [5.572, 3.613, 20.031], [2.914, 3.544, 15.328], [0.389, 2.353, 19.592], [5.62, 4.945, 18.453], [9.157, 0.074, 23.704], [3.9, 2.473, 21.695], [9.153, 5.004, 18.349], [0.408, 5.0, 21.891], [2.158, 0.073, 23.705], [2.075, 1.153, 19.445], [5.654, 2.516, 23.649], [2.148, 3.654, 20.011], [3.92, 7.545, 19.652], [2.16, 5.323, 23.706], [3.907, 1.222, 23.279], [9.154, 2.516, 23.65], [3.907, 4.999, 21.89], [5.654, 7.765, 23.652], [9.157, 3.887, 22.178], [7.57, 9.193, 18.188], [7.408, 1.222, 23.277], [3.906, 10.249, 21.891], [9.178, 8.9, 20.04], [0.386, 3.719, 18.131], [5.656, 9.137, 22.18], [3.908, 2.241, 19.523], [7.402, 2.475, 21.694], [5.699, 4.342, 16.467], [7.368, 7.634, 19.537], [9.158, 5.324, 23.704], [0.405, 6.238, 18.171], [7.408, 5.002, 21.888], [4.005, 8.939, 18.195], [5.463, 7.116, 13.609], [10.139, 7.81, 16.018], [6.883, 1.154, 17.198], [8.946, 5.471, 16.29], [5.694, 1.824, 11.761], [9.379, 10.491, 16.517], [6.24, 0.48, 12.699], [7.054, 5.482, 15.873], [0.262, 3.081, 15.165], [2.118, 2.107, 12.021], [1.516, 0.53, 16.549], [9.009, 6.395, 19.752], [5.39, 9.398, 16.251], [7.854, 0.508, 15.836], [8.293, 1.922, 14.699], [10.057, 1.894, 14.175], [1.278, 4.61, 13.347], [4.535, 2.744, 16.144], [9.232, 9.98, 18.285], [2.244, 6.335, 19.826], [0.666, 9.47, 15.501]]}, "structure_after_r2SCAN": {"cell_angstrom": [10.5, 10.5, 29.0], "elements": "Si O O Si Si O O O O Si O O O Si O Si O Si O O O O Si O Si Si Si Si O O Si O O O Si Si Si Si O O O O Si O O O Si O O O O O O O O Si O O O O O O O O O Si O Si O Si O Si O O O Hf O O Hf O Hf Hf Hf O O Hf Hf O Hf O O O Hf O Hf O O O O O Hf Hf O O Hf O Hf O O O O O O Hf Hf O O Hf O O O O O Hf O Hf O O O Hf O Hf O O O Hf Hf O O Hf O O O O Al O O O Al O O Al O O O O O Al O Al O Zr Al O Zr", "tags": "011110101110101011011100011100110011010010000101001111111101111000100001212211212121211222211211112122212211112111122122121122222212211212112121111111111111111111111", "positions_angstrom": [[6.169, 8.598, 8.676], [0.735, 10.435, 11.422], [9.347, 3.047, 10.014], [9.757, 9.995, 11.014], [7.199, 3.117, 13.936], [3.147, 6.063, 6.917], [2.711, 4.894, 11.018], [7.966, 6.501, 6.173], [5.563, 8.054, 10.089], [7.316, 9.887, 13.04], [7.44, 4.628, 14.31], [3.481, 0.656, 8.336], [0.54, 6.319, 11.326], [1.668, 5.991, 7.607], [7.642, 9.896, 14.591], [1.436, 3.488, 6.308], [5.763, 2.543, 14.449], [1.698, 0.69, 12.457], [7.749, 8.847, 8.867], [9.891, 6.417, 13.825], [5.272, 1.065, 10.303], [2.755, 7.582, 11.564], [9.06, 3.06, 6.653], [9.16, 4.525, 7.298], [2.323, 1.757, 8.524], [8.946, 3.194, 11.584], [1.458, 4.256, 14.8], [2.041, 6.353, 10.712], [2.502, 4.258, 5.294], [5.231, 5.897, 5.517], [8.74, 7.792, 9.588], [7.338, 2.941, 12.201], [0.892, 1.212, 9.046], [1.892, 6.64, 9.087], [6.413, 7.363, 11.274], [-0.015, 5.544, 12.611], [6.396, 6.218, 6.661], [2.687, 8.538, 12.904], [6.425, 4.864, 7.598], [9.197, 1.808, 7.687], [6.542, 8.424, 12.634], [5.918, 7.503, 7.516], [6.14, 3.351, 7.021], [2.119, 2.193, 6.972], [5.834, 2.175, 8.09], [2.906, 2.845, 9.568], [3.899, 4.96, 5.944], [2.965, 10.148, 12.615], [10.445, 3.09, 5.713], [4.702, 3.563, 6.272], [1.165, 5.636, 15.683], [1.342, 8.512, 13.76], [9.243, 4.687, 12.052], [9.825, 2.191, 12.431], [5.624, 6.256, 12.111], [3.09, 3.29, 11.132], [4.537, 3.141, 11.797], [9.102, 0.555, 9.994], [7.493, 2.953, 6.138], [3.932, 7.985, 13.914], [7.889, 7.021, 10.754], [9.958, 8.594, 10.236], [0.822, 0.722, 13.883], [9.209, 6.753, 8.504], [0.376, 6.528, 6.686], [5.028, 0.92, 8.755], [8.721, 9.793, 12.231], [9.854, 1.72, 9.169], [5.696, 10.062, 8.255], [9.309, 6.097, 7.056], [1.32, 4.409, 7.667], [10.216, 6.474, 15.411], [7.508, 10.455, 21.718], [5.715, 6.59, 19.728], [2.255, 2.719, 23.484], [5.759, 4.091, 22.009], [7.548, 3.973, 18.129], [0.489, 9.435, 18.098], [4.01, 6.674, 23.112], [4.004, 6.502, 17.642], [2.258, 4.089, 22.011], [5.838, 10.368, 17.965], [9.258, 9.341, 22.011], [3.9, 3.886, 17.928], [5.761, 5.529, 23.535], [7.542, 2.425, 19.336], [0.5, 7.872, 19.438], [7.507, 7.929, 21.527], [0.51, 6.676, 23.112], [0.505, 7.928, 21.527], [9.258, 7.97, 23.484], [5.812, 1.339, 19.51], [4.287, 8.095, 16.105], [5.76, 0.279, 23.534], [2.159, 5.223, 18.216], [2.28, 9.057, 19.874], [9.298, 3.772, 19.907], [7.19, 6.452, 17.651], [2.255, 7.969, 23.486], [2.436, 8.796, 16.253], [2.257, 9.34, 22.013], [7.51, 6.676, 23.111], [4.003, 7.928, 21.528], [9.312, 1.308, 19.018], [0.508, 1.426, 23.109], [0.508, 10.453, 21.721], [2.392, 10.326, 17.891], [5.802, 9.119, 19.85], [4.174, 1.33, 17.524], [5.937, 6.882, 15.177], [0.504, 2.677, 21.525], [5.666, 3.812, 19.866], [2.956, 3.754, 15.199], [0.489, 2.539, 19.429], [5.706, 5.143, 18.304], [9.258, 0.279, 23.535], [4.002, 2.677, 21.525], [9.27, 5.178, 18.218], [0.51, 5.205, 21.722], [2.259, 0.278, 23.535], [2.171, 1.356, 19.301], [5.756, 2.72, 23.48], [2.241, 3.86, 19.858], [4.005, 7.728, 19.499], [2.261, 5.528, 23.536], [4.009, 1.426, 23.11], [9.256, 2.72, 23.48], [4.009, 5.204, 21.721], [5.756, 7.97, 23.483], [9.259, 4.091, 22.009], [7.667, 9.378, 18.022], [7.509, 1.427, 23.108], [4.008, 10.453, 21.721], [9.272, 9.109, 19.869], [0.494, 3.901, 17.974], [5.758, 9.341, 22.01], [4.003, 2.436, 19.378], [7.504, 2.68, 21.524], [5.776, 4.497, 16.336], [7.46, 7.818, 19.366], [9.26, 5.529, 23.535], [0.501, 6.421, 18.025], [7.509, 5.206, 21.719], [4.109, 9.119, 18.058], [5.486, 7.208, 13.548], [10.15, 7.974, 15.905], [7.005, 1.34, 17.118], [9.006, 5.619, 16.162], [5.726, 1.877, 11.716], [9.476, 10.688, 16.393], [6.342, 0.559, 12.641], [7.132, 5.631, 15.747], [0.323, 3.196, 15.122], [2.151, 2.182, 11.987], [1.602, 0.712, 16.425], [9.105, 6.599, 19.594], [5.444, 9.612, 16.109], [7.931, 0.666, 15.737], [8.336, 2.076, 14.618], [10.11, 2.022, 14.121], [1.245, 4.703, 13.248], [4.563, 2.929, 16.009], [9.329, 10.171, 18.153], [2.331, 6.534, 19.68], [0.725, 9.62, 15.419]]}, "run_times": ["melt and quench of 2 cells with the learned potential PET-MAD, 64 runs (165 atoms): 2,112 to 6,407 s each on 4 vCPUs (AMD EPYC, Intel Xeon).", "r²SCAN relaxation, 128 runs (165 atoms): 99 to 1,020 s each on 16 vCPUs (AMD EPYC, Intel Xeon).", "HSE06 single point, 3 runs (165 atoms): 383 to 416 s each on 16 vCPUs (AMD EPYC)."]}